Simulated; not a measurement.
{"formula": "ScHf5Zr3", "space_group": "P6_3/mcm", "property": "Bader charges", "method": {"name": "r²SCAN, with Bader's analysis of the density", "program": "our DFT code", "known_error": "In our tests on over 100 crystals, our DFT code's and VASP's mean charges of an element differed by 0.01 e in the median, and by about 0.3 e at most, in perchlorates, where our DFT code's match a calculation with all the electrons."}, "notes": ["Sites are numbered by element in the order of the structure's list, and are given only where an element's atoms differ by 0.05 e or more.", "A Bader charge is not an oxidation state: in a salt it's usually smaller, and in an alloy it also counts how the atoms share the space.", "Our own script averages the atoms' charges, and gives any maximum of the density on a bond between two like atoms of a non-metal or metalloid to those atoms.", "Electrons between the atoms, as in an electride, count as an atom's unless the density has a maximum there.", "The values leave out spin–orbit coupling."], "values": {"mean_charges_e": {"Sc": 1.34, "Hf": -0.23, "Zr": -0.07}, "charges_of_unlike_sites_e": {"Hf1": 0.6, "Hf2": -0.78}, "mean_basin_volumes_Å3": {"Sc": 12.8, "Hf": 24.2, "Zr": 22.6}}, "structure": {"cell": {"a": 8.641, "c": 6.239}, "sites": [["Sc", "2b", 0, 0, 0], ["Hf", "4d", "1/3", "2/3", 0], ["Hf", "6g", 0.3373, 0, 0.25], ["Zr", "6g", 0.664, 0, 0.25]], "relaxed_in": "r²SCAN", "starting_structure": "a calculated one from the Alexandria database"}, "ground_state": {"method": "r²SCAN", "program": "our DFT code", "energy_above_hull_meV_per_atom": 17, "magnetic_order": "none"}, "run_times": {"this_property": ["Our DFT code, r²SCAN single point with Bader charges (18 atoms, 288 k-points): 36 s on 16 vCPUs (Intel Xeon)."]}}